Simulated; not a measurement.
{"formula": "CaMg2In4", "space_group": "I4/mmm", "property": "orbital make-up of the electronic states", "method": {"name": "r²SCAN, with Löwdin's projections of the states", "program": "our DFT code", "known_error": "In our tests on 61 crystals, our DFT code and VASP agreed within 0.05 eV on a centre and 1 point on a share nine times in ten, but another choice of orbitals often changes a share by 10 to 60% of itself, and typically moves a centre by 0.1 eV, or by 0.3 for an early metal's d and 0.7 for a metal's p."}, "notes": ["Our DFT code projects the states on free atoms' orbitals, made orthogonal by Löwdin's method, and our own script averages over energy, so counts and shares are approximate.", "A shell's centre is the mean energy of the middle 80% of its filled states, over all its element's atoms, and its marks are the means around their 10% and 90% points. Its count includes its share of the bonds, so a formally empty shell has one too.", "Energies are from the Fermi level, and states are counted down to −17 eV. A shell may have gaps between its marks, so its centre is a mean and needn't be a level. Weight in a distant band can pull a mark far out, and the centre too.", "Densities of states are of both spins, and are converged to about 5%, except beside narrow peaks and in dips. Those at the Fermi level are averaged over about 0.1 eV, so beside a steep edge they take in its tail.", "The rest of the states lies in shells that aren't named, such as most elements' outer s, or in no orbital, as between the atoms. Most metals' empty p shells aren't projected on, so their neighbours' counts and shares take in part of that weight.", "The empty d shell of Ca is projected on for the shares, and not for the counts.", "The d shell of Ca is wide enough to take in part of the neighbours' states, so its weight at the Fermi level can be too high.", "These states are calculated without spin–orbit coupling, which would split In 5p."], "structure": {"cell": {"a": 7.687, "c": 5.903}, "sites": [["Ca", "2a", 0, 0, 0], ["Mg", "4d", 0, 0.5, 0.25], ["In", "8h", 0.3011, 0.3011, 0]], "relaxed_in": "r²SCAN", "starting_structure": "a calculated one from the Alexandria database"}, "values": {"filled_shells": {"In 5s": {"electrons_per_atom": 1.3, "centre_eV": -5.51, "lower_mark_eV": -8.3, "upper_mark_eV": -1.3}, "In 5p": {"electrons_per_atom": 2.6, "centre_eV": -2.84, "lower_mark_eV": -6.6, "upper_mark_eV": -0.5}}, "states_at_the_fermi_level_per_eV_per_atom": 0.42, "mean_states_per_eV_per_atom_in_ranges_from_the_fermi_level": {"−1.5 to 0 eV": 0.39, "−0.3 to 0 eV": 0.44, "0 to 0.3 eV": 0.43, "0 to 1.5 eV": 0.44}, "shares_at_the_fermi_level_percent": {"In 5p": 59, "In 5s": 14, "Ca 3d": 13, "the rest": 14}, "states_at_the_fermi_level_per_eV_per_atom_of_its_element": {"Ca 3d": 0.4, "In 5s": 0.1, "In 5p": 0.44}}, "ground_state": {"method": "r²SCAN", "program": "our DFT code", "energy_above_hull_meV_per_atom": 65, "magnetic_order": "none"}, "notes_on_the_results": {"notes": ["Within 1.5 eV of the Fermi level the density of states, per eV and atom and averaged over about 0.1 eV, is highest (0.47) at the upper end of that range. Within 1.5 eV of the Fermi level it is lowest (0.30) at −0.95 eV."]}, "run_times": {"this_property": ["Our DFT code, r²SCAN single point with density of states, 2 runs (7 atoms, 8×8×8 k-mesh, 14×14×14 k-mesh for the density of states): 15 to 17 s each on 16 vCPUs (AMD EPYC).", "Of these, the runs added for the analysis of the shells (methods run: r²SCAN) used 4.5 vCPU-minutes.", "Of these, the runs added for the analysis of the Fermi level (methods run: r²SCAN) used 4.0 vCPU-minutes.", "A calculation may also rest on runs that weren't added for it."]}}